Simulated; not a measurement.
{"formula": "Ba2ScBi2", "space_group": "Ibam", "property": "relaxed structure and formation energy", "method": {"name": "r²SCAN+rVV10", "program": "dft"}, "notes": ["A learned potential took the relaxation's first steps, and DFT finished it. No distortion of lower symmetry was looked for, except any that an order of spins or orbitals brings, so the crystal may be unstable against one.", "The values with spin–orbit coupling rest on a further run, with no atom moved and the spins started along c. All the others leave it out. In our tests on four compounds of Pb, formation energies lay 0.12 eV per atom below measured enthalpies on average without the coupling, and 0.03 below with it.", "The hull is built from a list of measured and predicted phases of these elements, in the same method. Most of those were relaxed by a learned potential and then loosely by DFT, which in a few left the potential's cell as it was.", "In our tests the cohesive energies of 22 transition metals missed by 0.4 eV per atom on average, and a compound carries its elements' errors in proportion.", "Without spin–orbit coupling, which lowers free atoms of Tl, Pb, Bi and Po, the cohesive energy is too high.", "The states at the Fermi level are averaged over about 0.1 eV.", "The formation energy is relative to bcc Ba, hcp Sc (ferromagnetic in r²SCAN+rVV10, unlike the real metal; the moments lower that metal by about 40 meV per Sc atom) and rhombohedral Bi.", "Our list of phases has no other structure of this formula, so none was compared.", "r²SCAN+rVV10 can give a metal moments that are too large, or that the real one lacks, and can choose the wrong order."], "caution": "Some of these results are doubtful; see the notes after them.", "structure": {"cell": {"a": 7.707, "b": 14.613, "c": 7.085}, "sites": [["Ba", "8j", 0.1814, 0.3553, 0], ["Sc", "4a", 0, 0, 0.25], ["Bi", "8j", 0.2203, 0.1131, 0]], "relaxed_in": "r²SCAN+rVV10", "before_relaxation": {"source": "a calculated one from the Alexandria database", "space_group": "Ibam", "cell": {"a": 7.756, "b": 14.788, "c": 7.18}, "sites": [["Ba", "8j", 0.1834, 0.355, 0], ["Sc", "4a", 0, 0, 0.25], ["Bi", "8j", 0.2188, 0.1121, 0]]}}, "values": {"formation_energy_eV_per_atom": -1.01, "energy_above_hull_meV_per_atom": 38, "cohesive_energy_eV_per_atom": 3.76, "band_gap_eV": 0.0, "states_at_fermi_level_per_eV_per_atom": 0.26, "unenhanced_sommerfeld_coefficient_mJ_per_K2_per_mol_of_atoms": 0.6, "density_g_per_cm3": 6.14, "volume_Å3_per_atom": 39.89, "magnetic_order": "antiferromagnetic", "kind_of_order_is_decided_in_this_method": false, "net_moment_μB_per_formula_unit": 0.0, "formation_energy_with_spin_orbit_eV_per_atom": -0.989, "band_gap_with_spin_orbit_eV": 0.0, "states_at_fermi_level_with_spin_orbit_per_eV_per_atom": 0.25, "dimensions_of_bonding": 3, "is_polar": false, "nearest_neighbours_Å": {"Sc–Bi": 2.96, "Ba–Bi": 3.55}, "neighbours": {"Ba": "6 Bi at 3.55 to 4.18 Å and 2 Sc at 3.69 Å", "Sc": "4 Bi at 2.96 Å, 2 Sc at 3.54 Å and 4 Ba at 3.69 Å", "Bi": "2 Sc at 2.96 Å (74° apart) and 6 Ba at 3.55 to 4.18 Å"}, "lowest_mixture_of_other_formulas": [{"formula": "Ba3ScBi3", "space_group": "P2_1/c", "share_of_atoms": 0.6, "formation_energy_eV_per_atom": -1.113, "structure_is_by_analogy": true}, {"formula": "Ba5Bi3", "space_group": "P6_3/mcm", "share_of_atoms": 0.229, "formation_energy_eV_per_atom": -1.155, "structure_is_from": "the Materials Project"}, {"formula": "Sc2Bi", "space_group": "P4/nmm", "share_of_atoms": 0.171, "formation_energy_eV_per_atom": -0.681, "structure_is_by_analogy": true}], "energy_above_that_mixture_meV_per_atom": 38}, "notes_on_the_results": {"notes": ["The magnetic order is undecided, since the lowest states are too close to rank with confidence.", "It has no gap, as the valence and conduction bands overlap, by at least 0.27 eV.", "With spin–orbit coupling it has no gap, as the valence and conduction bands overlap by at least 0.27 eV. Without it there is none, as they overlap by at least 0.27 eV. The two overlaps come from different k-points, so a change in them needn't all be the coupling's."], "on_the_method": {"known_error": "On compounds with a large volume per atom in our tests, it missed measured formation enthalpies by 0.06 eV per atom and volumes by 1.7% on average. Its competing phases and elements may have used any of our builds. Put on one zero, their energies agreed within 0.13 meV per atom in nine of ten, but about one magnetic run in fifty ended in another state."}}, "run_times": {"relaxation_and_ground_state": ["The learned potential PET-MAD, first guess at the structure, which DFT may not use (10 atoms): 13 s on 4 vCPUs (AMD EPYC).", "r²SCAN+rVV10 single point, 3 runs (10 atoms): from 10 s (75 k-points, light settings) to 23 s (75 k-points, spin-polarised, light settings) on 4 vCPUs (AMD EPYC), summing to 48 s.", "r²SCAN+rVV10 single point, 8 runs (spin-polarised, light settings): from 9 s (10 atoms, 96 k-points) to 31 s (20 atoms, 64 k-points) on 16 vCPUs (AMD EPYC), summing to 2.4 min.", "r²SCAN+rVV10 relaxation, 3 runs (spin-polarised): from 20 s (10 atoms, 240 k-points, 2 steps) to 43 s (20 atoms, 120 k-points, 3 steps) on 16 vCPUs (AMD EPYC), summing to 85 s.", "r²SCAN+rVV10 single point (10 atoms, 75 k-points, spin-polarised, light settings): 2.7 min on 4 vCPUs (AMD EPYC).", "r²SCAN+rVV10 single point with band energies, 3 runs (20 atoms, 120 k-points, spin-polarised): from 35 s (bands at 18 k-points) to 76 s (bands at 84 k-points) on 16 vCPUs (AMD EPYC), summing to 2.5 min.", "r²SCAN+rVV10 single point with density of states (20 atoms, 24 k-points, 192-point k-mesh for the density of states, spin-polarised): 38 s on 16 vCPUs (AMD EPYC).", "r²SCAN+rVV10+SOC single point with density of states (20 atoms, 24 k-points, 192-point k-mesh for the density of states): 2.4 min on 16 vCPUs (AMD EPYC).", "r²SCAN+rVV10+SOC single point with band energies (20 atoms, 24 k-points, bands at 12 k-points): 86 s on 16 vCPUs (AMD EPYC).", "Together these used 3.1 vCPU-hours."]}}